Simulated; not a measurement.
{"formula": "Cu2ZnGaS4", "space_group": "I-42m", "property": "orbital make-up of the electronic states", "method": {"name": "r²SCAN, with Löwdin's projections of the states", "program": "our DFT code", "known_error": "In our tests on 61 crystals, our DFT code and VASP agreed within 0.05 eV on a centre and 1 point on a share nine times in ten, but another choice of orbitals often changes a share by 10 to 60% of itself, and typically moves a centre by 0.1 eV, or by 0.3 for an early metal's d and 0.7 for a metal's p."}, "notes": ["Our DFT code projects the states on free atoms' orbitals, made orthogonal by Löwdin's method, and our own script averages over energy, so counts and shares are approximate.", "A shell's centre is the mean energy of the middle 80% of its filled states, over all its element's atoms, and its marks are the means around their 10% and 90% points. Its count includes its share of the bonds, so a formally empty shell has one too.", "In our tests against measurement (in arXiv:1505.05245 and arXiv:2007.11150), r²SCAN put the d states of Zn and Cd 1.6 to 3.2 eV too high.", "Energies are from the Fermi level, and states are counted down to −12 eV, or −17 for Zn 3d, Ga 4s, Ga 4p and S 3p. A shell may have gaps between its marks, so its centre is a mean and needn't be a level. Weight in a distant band can pull a mark far out, and the centre too.", "Densities of states are of both spins, and are converged to about 5%, except beside narrow peaks and in dips. Those at the Fermi level are averaged over about 0.1 eV, so beside a steep edge they take in its tail.", "The rest of the states lies in shells that aren't named, such as most elements' outer s, or in no orbital, as between the atoms. Most metals' empty p shells aren't projected on, so their neighbours' counts and shares take in part of that weight."], "values": {"filled_shells": {"Cu 3d": {"electrons_per_atom": 9.6, "centre_eV": -2.03, "lower_mark_eV": -3.8, "upper_mark_eV": -0.7}, "Zn 3d": {"electrons_per_atom": 10.0, "centre_eV": -6.81, "lower_mark_eV": -7.1, "upper_mark_eV": -5.8}, "Ga 4s": {"electrons_per_atom": 1.0, "centre_eV": -8.36, "lower_mark_eV": -14.1, "upper_mark_eV": -4.3}, "Ga 4p": {"electrons_per_atom": 1.7, "centre_eV": null, "lower_mark_eV": null, "upper_mark_eV": -1.9}, "S 3p": {"electrons_per_atom": 4.9, "centre_eV": -3.55, "lower_mark_eV": -6.1, "upper_mark_eV": -0.7}}, "states_at_the_fermi_level_per_eV_per_atom": 0.64, "mean_states_per_eV_per_atom_in_ranges_from_the_fermi_level": {"−1.5 to 0 eV": 0.89, "−0.3 to 0 eV": 0.75, "0 to 0.3 eV": 0.37, "0 to 1.5 eV": 0.085}, "shares_at_the_fermi_level_percent": {"S 3p": 53, "Cu 3d": 43, "Ga 4p": 1, "Zn 3d": 1, "the rest": 3}, "states_at_the_fermi_level_per_eV_per_atom_of_its_element": {"Cu 3d": 1.09, "Zn 3d": 0.032, "Ga 4s": 0.005, "Ga 4p": 0.033, "S 3p": 0.67}}, "structure": {"cell": {"a": 5.257, "c": 10.722}, "sites": [["Cu", "4d", 0, 0.5, 0.25], ["Zn", "2a", 0, 0, 0], ["Ga", "2b", 0, 0, 0.5], ["S", "8i", 0.2469, 0.2469, 0.3724]], "relaxed_in": "r²SCAN", "starting_structure": "a calculated one from the Alexandria database"}, "ground_state": {"method": "r²SCAN", "program": "our DFT code", "energy_above_hull_meV_per_atom": 17, "magnetic_order": "none"}, "notes_on_the_results": {"notes": ["Part of Ga 4p lies far down, among the s bands, which pull its lower mark down to −13.5 eV, and can pull its centre too, which comes out at −6.98 eV, so neither is given as a value.", "Within 1.5 eV of the Fermi level the density of states, per eV and atom and averaged over about 0.1 eV, is highest (1.21) at −1.35 eV. It stays above half of that from −2.18 to +0.03 eV, which reaches beyond those 1.5 eV. Within 1.5 eV of the Fermi level it is lowest (0.000) at +1.35 eV."]}, "run_times": {"this_property": ["Our DFT code, r²SCAN single point with density of states (8 atoms, 8×8×8 k-mesh, 14×14×14 k-mesh for the density of states): 21 s on 16 vCPUs (AMD EPYC)."]}}